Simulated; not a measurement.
{"series": "Knocking Hf, kicked with any ligands of its own, off amorphous HfO₂ with 6.7 OH per nm², along the normal, after a modification (1 in the cell, or 0.8 per nm²)", "what_changes": "the modifier, and with it the site", "about": "These values are gathered from the members' own records, and the series may have further members that aren't given here. A pair of members is compared in the methods that have both. The methods disagree on it if two put it in opposite orders, each by more than any stated margin, and it's otherwise too close to tell if one is within that margin. Signs are counted likewise. A percentage is null where the mean size is within the margin. Agreement between methods doesn't show that they're right.", "quantities": [{"quantity": "the least kick that takes it off, in eV", "methods_and_checks": ["Molecular dynamics in r²SCAN in VASP, on few k-points, with each threshold found to within 3%. Where surfaces are compared, each has one site, chosen for its few bonds to the host, and beside a foreign atom if any is. It needn't be the easiest site. A group's atoms all get the same velocity, and the threshold for a recoil of just one of them could be quite different. A sample was searched again in other functionals. Three thresholds in r²SCAN were checked against electron-beam damage. A threshold's largest part is the energy to free an atom, which was checked by 24 elements' cohesive energies, without zero-point or spin–orbit terms. In r²SCAN those are a mean of 0.36 eV (6%) off, and the differences between elements 0.51 eV (25%), of which 94% have the right sign. The three thresholds meet the marks that were set beforehand, and those differences miss theirs, of 20%. Neither check has a surface of this sort, so it's unchecked."], "members": [{"member": "OH replaced by Br: HfBr from atom 63, with 6 bonds to O", "note": "HfBr(OH)₃ leaves. Its own record lists doubts.", "r²SCAN": 9.42}, {"member": "OH replaced by Cl: HfCl from atom 63, with 6 bonds to O", "note": "HfCl(OH)₃ leaves. After a weaker kick it comes back while moving fast sideways, and might then bounce off. Its own record lists doubts.", "r²SCAN": 9.57}, {"member": "OH replaced by F: HfF from atom 63, with 6 bonds to O", "note": "HfF(OH)₄ leaves. Its own record lists doubts.", "r²SCAN": 15.2}, {"member": "added HCl: HfCl from atom 81, with 6 bonds to O", "note": "HfClO(OH) leaves. After a weaker kick it comes back while moving fast sideways, and might then bounce off. Its own record lists doubts.", "r²SCAN": 19.9}, {"member": "added HF: HfF(OH₂) from atom 63, with 5 bonds to O", "note": "HfF(OH)₃ leaves. Its own record lists doubts.", "r²SCAN": 12.2}]}, {"quantity": "the frozen removal energy, in eV", "methods_and_checks": ["In VASP, on few k-points. The energy to take the kicked atoms far away with every atom frozen, theirs and the slab's, as single points on the r²SCAN structure. The slab and the free atoms are each neutral, and each the lowest that a few starting spins led to. The other methods start from r²SCAN's electronic states, and only rVV10 has long-range dispersion. Nothing relaxes, so it's more than a desorption energy. It can't be measured."], "members": [{"member": "OH replaced by Br: HfBr from atom 63, with 6 bonds to O", "note": "Its own record lists doubts.", "r²SCAN": 20.94, "r²SCAN+rVV10": 21.3, "PBEsol": 20.78, "RPBE": 18.43, "HSE06": 20.99}, {"member": "OH replaced by Cl: HfCl from atom 63, with 6 bonds to O", "note": "Its own record lists doubts.", "r²SCAN": 20.82, "r²SCAN+rVV10": 21.17, "PBEsol": 20.64, "RPBE": 18.32, "HSE06": 20.87}, {"member": "OH replaced by F: HfF from atom 63, with 6 bonds to O", "note": "Its own record lists doubts.", "r²SCAN": 20.36, "r²SCAN+rVV10": 20.67, "PBEsol": 20.05, "RPBE": 17.86, "HSE06": 20.42}, {"member": "added HCl: HfCl from atom 81, with 6 bonds to O", "note": "Its own record lists doubts.", "r²SCAN": 21.04, "r²SCAN+rVV10": 21.5, "PBEsol": 20.88, "RPBE": 18.47, "HSE06": 21.03}, {"member": "added HF: HfF(OH₂) from atom 63, with 5 bonds to O", "note": "Its own record lists doubts.", "r²SCAN": 20.61, "r²SCAN+rVV10": 20.97, "PBEsol": 20.12, "RPBE": 17.92, "HSE06": 20.87}], "agreement": {"margin": 0.1, "all methods": {"on_each_member's_sign": {"agree": 5, "disagree": 0}, "on_each_pair's_order": {"agree": 7, "disagree": 0, "too_close_to_tell": 3}}, "r²SCAN+rVV10 against r²SCAN": {"on_each_member's_sign": {"agree": 5, "disagree": 0}, "on_each_pair's_order": {"agree": 9, "disagree": 0, "too_close_to_tell": 1}, "mean_difference": 0.368, "mean_absolute_difference_as_percent_of_the_mean_size": 1.8, "mean_absolute_difference_in_changes_between_members_as_percent_of_their_mean_size": 18.3}, "PBEsol against r²SCAN": {"on_each_member's_sign": {"agree": 5, "disagree": 0}, "on_each_pair's_order": {"agree": 8, "disagree": 0, "too_close_to_tell": 2}, "mean_difference": -0.26, "mean_absolute_difference_as_percent_of_the_mean_size": 1.3, "mean_absolute_difference_in_changes_between_members_as_percent_of_their_mean_size": 47.9}, "RPBE against r²SCAN": {"on_each_member's_sign": {"agree": 5, "disagree": 0}, "on_each_pair's_order": {"agree": 8, "disagree": 0, "too_close_to_tell": 2}, "mean_difference": -2.55, "mean_absolute_difference_as_percent_of_the_mean_size": 12.3, "mean_absolute_difference_in_changes_between_members_as_percent_of_their_mean_size": 26.6}, "HSE06 against r²SCAN": {"on_each_member's_sign": {"agree": 5, "disagree": 0}, "on_each_pair's_order": {"agree": 8, "disagree": 0, "too_close_to_tell": 2}, "mean_difference": 0.082, "mean_absolute_difference_as_percent_of_the_mean_size": 0.4, "mean_absolute_difference_in_changes_between_members_as_percent_of_their_mean_size": 32.5}}}]}